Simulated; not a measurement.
{"formula": "La5GeSi2", "space_group": "I4/mcm", "property": "magnetic ground state among collinear orders", "method": {"name": "r²SCAN", "program": "dft", "known_error": "On metals with no moment on V to Ni or in an f shell in our tests, it told rightly whether a magnet has a net moment or is an antiferromagnet in 4 of 7, gave moments to 7 of 18 that have no magnetic order, and made weak magnets' moments several times too large. Its competing phases and elements may have used any of our builds. Put on one zero, their energies agreed within 0.13 meV per atom in nine of ten, but about one magnetic run in fifty ended in another state."}, "notes": ["The moments are spins alone, and a site's is that within a sphere whose radius is about 0.4 of its atom's shortest bond.", "A label such as La1 counts that element's sites, in the structure's order.", "The polarisation is averaged over about 0.1 eV.", "r²SCAN can give a metal moments that are too large, or that the real one lacks, and can choose the wrong order."], "caution": "Some of these results are doubtful; see the notes after them.", "structure": {"cell": {"a": 8.045, "c": 14.108}, "sites": [["La", "4c", 0, 0, 0], ["La", "16l", 0.1784, 0.6784, 0.1463], ["Ge", "4a", 0, 0, 0.25], ["Si", "8h", 0.3885, 0.8885, 0]], "relaxed_in": "r²SCAN", "starting_structure": "a calculated one from the Alexandria database"}, "values": {"magnetic_order": "ferromagnetic", "kind_of_order_is_decided_in_this_method": true, "net_moment_μB_per_formula_unit": 0.96, "magnetisation_T": 0.049, "site_moments_μB": {"La1": 0.37, "La2": 0.05, "Ge": -0.05}, "spin_polarisation_at_fermi_level_percent": 48, "list_of_orders": [{"order": "parallel spins", "energy_meV_per_magnetic_atom": 0}, {"order": "spins opposed in none of the La1–La1 pairs at 5.69 Å and half at 7.05 Å", "energy_meV_per_magnetic_atom": 15.0}, {"order": "spins opposed in none of the La1–La1 pairs at 5.69 Å and all at 7.05 Å", "energy_meV_per_magnetic_atom": 39}, {"order": "spins opposed in half of the La1–La1 pairs at 5.69 Å and half at 7.05 Å (0.3 μB on La)", "energy_meV_per_magnetic_atom": 55}]}, "ground_state": {"method": "r²SCAN", "program": "dft", "energy_above_hull_meV_per_atom": 3}, "notes_on_the_results": {"notes": ["By their coarse meshes of k-points, the list's energies can be several meV off.", "This is the lowest state found from nine collinear starts. The list's distances and energies, per magnetic atom, are from rougher runs with fewer k-points, on the structure relaxed from parallel spins. With the two compared states relaxed and with the full k-points, the best other state of short period (spins opposed in none of the pairs at 5.69 Å and all at 7.05 Å) lies 41 meV per magnetic atom higher. An order that turns over less often, as with two layers up and two down, or unevenly, as with one spin in four, lies closer to parallel spins, at +18.3 meV per magnetic atom with the full k-points, but isn't counted as the best other state. The list leaves out further states, from +71 up. The atoms that count as magnetic here are 1/5 of the La."]}}